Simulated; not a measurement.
{"material": "amorphous SiO₂/largely crystalline HfO₂ with an oxide layer of 50% Mg and 50% W", "family": "dipole layers between amorphous silica and largely crystalline hafnia", "design": {"dopant": "Mg", "codopant": "W", "share": 50}, "added_cations_1e14_per_cm2": {"Mg": 3.63, "W": 3.63}, "method": "Learned potentials made this structure. NEP89 quenched the two films, and PET-MAD relaxed them, and then, with every mass set to 25 u, melted the middle of the stack at 5000 K, held it at 3200 K for 4.5 ps, cooled it to 1400 K in 9 ps and then to 100 K, and relaxed it. r²SCAN at 500 eV (PAW, Γ point, dipole correction) then relaxed it for up to 12 steps, towards 0.12 eV/Å. Atoms tagged 0 stayed where the potentials put them, and those tagged 2 moved as one body. The undoped stacks' and crystalline oxides' values were calculated beforehand in the DFT code, with the same PAW files. A threshold shift is the vacuum step of a blank, which is the same stack with a layer of HfO₂, less this stack's.", "check_against_measurements": "This method missed its check: for six elements, differences between mean shifts were 0.32 V off, where 0.25 was allowed and predicting no change gives 0.44. That supports a large change's direction, and not its size. The other quantities are unchecked. No measured shift was compared for W.", "limits": "There is no silicon channel, gate metal or fixed charge, and the layer was put at the interface by hand. The potentials have no explicit long-range electrostatics. PET-MAD's energies favour large dipoles more than r²SCAN's do, so it probably exaggerates differences between layers. The slab's free faces can set its gap. The melt's height is fixed by an assumed volume for each oxide, which the added thickness mostly repeats.", "note": "This is one small glass. Its step scatters from glass to glass by 0.6 to 1.2 V, depending on the layer, so only the mean of many is a prediction. A state's shares are as the DFT code divides it among the atoms, and another division would give other shares.", "zero_of_the_shifts": "The blank only adds HfO₂ to HfO₂, which should shift nothing, yet its vacuum step lies 0.26 ± 0.05 V from that of the stack with no layer, for an unknown cause. So the zero of these shifts is unsure by about that much, and those from the blank were mostly more negative than the measured ones. This layer's mean shift is negative from the blank and positive from the stack with no layer, so the calculation doesn't show which way it moves a threshold.", "threshold_shift_of_all_cells_V": {"mean": -0.218, "standard_error": 0.084, "cells": 128, "mean_from_the_stack_with_no_layer": 0.047}, "r2SCAN": {"vacuum_step_hafnia_less_silica_eV": -1.385, "slab_gap_eV": 1.939, "highest_filled_state_shares": {"Si": 0.03, "O": 0.95, "Hf": 0.0, "Mg": 0.02, "W": 0.0}, "lowest_empty_state_shares": {"Si": 0.01, "O": 0.38, "Hf": 0.02, "Mg": 0.0, "W": 0.59}, "threshold_shift_V": -0.231, "largest_force_left_eV_per_angstrom": 0.116, "dopants": {"Mg": {"effective_coordination_number": 4.07, "oxygen_bond_angstrom": 1.998, "share_of_its_oxygens_on_Si": 0.57, "share_of_its_oxygens_on_Hf": 0.29}, "W": {"effective_coordination_number": 4.48, "oxygen_bond_angstrom": 1.824, "share_of_its_oxygens_on_Si": 0.06, "share_of_its_oxygens_on_Hf": 0.62}}, "Si_O_Si_bridges": 44, "oxygens_on_one_Si": 8, "O_O_bonds": 0}, "structure_from_the_learned_potentials": {"cell_angstrom": [10.5, 10.5, 29.0], "elements": "Si O Si O O O O O O Si O O O O Si Si O Si O Si O O O O Si O Si Si O O Si O O Si Si Si O O O Si O Si O O O Si Si Si Si O O O O O O O O O O O Si Si O O Si O O Si O O O O Hf O O O O O O O O O O O Hf Hf Hf O Hf O O O O O Hf Hf O O Hf O Hf O O O Hf O O O O Hf Hf O O Hf O O O O Hf Hf O O Hf Hf O O Hf O O Hf O O O Hf Hf O O O Hf O Hf O Hf O O O O O O Mg O Mg W O O O O O Mg Mg O O O O W O W W", "tags": "111010101100101011100001100001100000100110101101111001101110001000011100111121222112111212221112212122221211222122212111211211122111122112212222111111111111111111111111", "positions_angstrom": [[6.27, 9.727, 10.584], [10.353, 0.933, 9.993], [2.608, 8.601, 11.499], [9.895, 1.526, 5.992], [6.235, 2.464, 12.004], [2.95, 8.216, 5.27], [3.698, 8.362, 12.645], [3.954, 6.67, 8.695], [8.949, 2.485, 12.146], [2.402, 0.719, 12.877], [7.539, 0.433, 5.224], [5.524, 9.154, 5.195], [1.399, 7.487, 11.553], [8.316, 4.594, 7.636], [8.089, 8.806, 12.658], [4.426, 3.384, 8.518], [3.69, 1.55, 12.302], [7.249, 4.48, 8.838], [1.733, 2.612, 10.35], [0.412, 2.685, 6.535], [1.203, 8.597, 7.181], [1.874, 0.763, 8.159], [1.94, 2.366, 6.119], [7.442, 5.871, 9.719], [8.276, 5.971, 11.121], [10.326, 4.081, 5.97], [7.068, 9.426, 5.665], [8.041, 10.284, 8.265], [0.317, 2.795, 8.164], [5.626, 8.482, 9.776], [3.815, 8.971, 14.211], [9.375, 7.399, 7.215], [2.1, 6.208, 6.764], [9.219, 7.242, 5.598], [4.06, 9.236, 5.924], [2.875, 1.327, 6.969], [1.08, 1.587, 13.181], [3.12, 4.274, 8.189], [8.546, 5.795, 5.273], [7.634, 3.198, 11.552], [6.684, 9.405, 12.114], [1.636, 7.568, 5.991], [8.246, 7.41, 11.85], [5.764, 4.244, 8.164], [7.611, 3.301, 9.909], [4.889, 1.896, 11.25], [8.265, 1.59, 6.1], [4.266, 8.228, 8.94], [0.561, 6.784, 10.348], [4.541, 2.956, 10.085], [7.667, 10.08, 9.809], [0.289, 7.352, 5.065], [3.415, 0.221, 5.926], [9.892, 5.789, 10.826], [3.093, 8.719, 9.964], [9.588, 9.929, 7.929], [7.728, 4.774, 12.058], [5.255, 0.468, 10.546], [9.265, 9.894, 12.496], [7.849, 1.303, 7.679], [10.303, 8.498, 7.979], [2.657, 5.803, 8.239], [1.472, 6.009, 9.31], [7.112, 9.356, 7.297], [8.732, 4.411, 6.092], [4.313, 8.902, 7.476], [8.168, 8.371, 5.064], [0.991, 1.751, 9.226], [1.861, 10.051, 11.764], [10.44, 8.153, 9.597], [4.19, 2.051, 7.615], [7.878, 3.098, 5.599], [3.739, 6.575, 16.569], [9.514, 0.771, 18.074], [2.625, 2.599, 15.296], [9.675, 5.933, 18.203], [0.725, 4.246, 23.935], [7.628, 7.676, 17.4], [4.226, 4.246, 23.935], [0.726, 9.495, 23.936], [9.478, 1.837, 21.926], [7.985, 9.884, 16.434], [2.415, 10.493, 18.422], [7.726, 9.494, 23.935], [7.521, 10.086, 18.484], [4.328, 9.693, 18.878], [5.856, 7.025, 19.84], [4.227, 9.494, 23.936], [2.641, 6.98, 19.784], [5.977, 9.812, 22.116], [5.975, 1.839, 21.926], [9.477, 9.811, 22.115], [5.648, 10.21, 17.539], [5.265, 9.355, 14.65], [0.649, 4.624, 18.32], [2.475, 8.344, 23.506], [4.223, 7.054, 23.873], [0.8, 3.14, 19.87], [9.477, 3.095, 23.508], [7.156, 1.696, 18.041], [4.227, 5.679, 22.405], [7.728, 4.245, 23.936], [7.729, 7.053, 23.876], [4.228, 1.805, 23.883], [9.591, 7.075, 19.793], [2.476, 4.564, 22.117], [5.783, 6.347, 15.755], [2.31, 5.93, 17.937], [9.477, 4.559, 22.113], [5.977, 3.094, 23.509], [9.477, 8.344, 23.507], [7.698, 0.736, 20.25], [0.726, 7.053, 23.88], [4.228, 0.432, 22.41], [2.471, 7.09, 21.922], [4.251, 5.786, 20.298], [0.727, 1.804, 23.882], [3.944, 8.433, 20.374], [8.435, 2.25, 16.572], [0.424, 9.798, 18.433], [2.478, 1.842, 21.928], [6.308, 5.666, 18.28], [9.457, 2.179, 19.713], [2.476, 3.096, 23.51], [0.614, 0.583, 20.179], [9.147, 8.933, 19.134], [2.289, 1.676, 19.74], [5.978, 4.562, 22.118], [5.977, 7.088, 21.924], [6.308, 2.317, 19.816], [7.739, 6.375, 20.312], [0.813, 5.814, 20.236], [4.267, 0.922, 20.125], [7.728, 0.429, 22.408], [0.726, 5.681, 22.406], [1.032, 8.214, 19.434], [0.847, 4.44, 16.154], [7.726, 1.803, 23.878], [0.728, 0.432, 22.409], [9.655, 3.276, 17.96], [7.729, 5.679, 22.406], [9.48, 7.087, 21.924], [5.976, 8.344, 23.506], [2.478, 9.816, 22.119], [4.253, 7.671, 18.108], [8.692, 6.422, 15.672], [6.295, 8.945, 19.585], [4.052, 4.592, 16.172], [0.876, 4.147, 13.329], [0.422, 2.857, 11.726], [10.093, 2.153, 15.235], [10.45, 9.894, 10.972], [8.752, 8.288, 15.997], [10.402, 8.738, 16.551], [8.171, 8.502, 14.256], [2.419, 2.72, 17.959], [4.938, 1.829, 16.066], [7.664, 1.386, 14.967], [9.111, 1.181, 13.601], [6.11, 0.251, 15.605], [4.944, 3.165, 18.464], [7.509, 4.074, 16.335], [2.829, 10.295, 14.14], [3.156, 7.824, 15.204], [1.022, 3.247, 14.84], [7.855, 3.376, 20.131], [3.97, 2.983, 16.926], [7.168, 5.81, 16.709]]}, "structure_after_r2SCAN": {"cell_angstrom": [10.5, 10.5, 29.0], "elements": "Si O Si O O O O O O Si O O O O Si Si O Si O Si O O O O Si O Si Si O O Si O O Si Si Si O O O Si O Si O O O Si Si Si Si O O O O O O O O O O O Si Si O O Si O O Si O O O O Hf O O O O O O O O O O O Hf Hf Hf O Hf O O O O O Hf Hf O O Hf O Hf O O O Hf O O O O Hf Hf O O Hf O O O O Hf Hf O O Hf Hf O O Hf O O Hf O O O Hf Hf O O O Hf O Hf O Hf O O O O O O Mg O Mg W O O O O O Mg Mg O O O O W O W W", "tags": "111010101100101011100001100001100000100110101101111001101110001000011100111121222112111212221112212122221211222122212111211211122111122112212222111111111111111111111111", "positions_angstrom": [[6.237, 9.752, 10.554], [10.392, 1.018, 10.07], [2.558, 8.527, 11.431], [9.895, 1.526, 5.992], [6.161, 2.498, 12.009], [2.95, 8.216, 5.27], [3.671, 8.245, 12.535], [3.954, 6.67, 8.695], [8.84, 2.453, 12.12], [2.386, 0.61, 12.846], [7.539, 0.433, 5.224], [5.524, 9.154, 5.195], [1.36, 7.411, 11.522], [8.316, 4.594, 7.636], [8.02, 8.778, 12.557], [4.426, 3.384, 8.518], [3.665, 1.462, 12.277], [7.237, 4.474, 8.818], [1.787, 2.633, 10.328], [0.412, 2.685, 6.535], [1.203, 8.597, 7.181], [1.874, 0.763, 8.159], [1.94, 2.366, 6.119], [7.378, 5.876, 9.663], [8.218, 5.973, 11.048], [10.326, 4.081, 5.97], [7.068, 9.426, 5.665], [8.041, 10.284, 8.265], [0.317, 2.795, 8.164], [5.595, 8.493, 9.776], [3.729, 8.764, 14.124], [9.375, 7.399, 7.215], [2.1, 6.208, 6.764], [9.219, 7.242, 5.598], [4.06, 9.236, 5.924], [2.875, 1.327, 6.969], [1.052, 1.464, 13.118], [3.12, 4.274, 8.189], [8.546, 5.795, 5.273], [7.558, 3.222, 11.539], [6.616, 9.441, 12.096], [1.636, 7.568, 5.991], [8.172, 7.46, 11.649], [5.764, 4.244, 8.164], [7.576, 3.303, 9.899], [4.844, 1.896, 11.234], [8.265, 1.59, 6.1], [4.249, 8.227, 8.929], [0.515, 6.743, 10.313], [4.517, 2.978, 10.086], [7.66, 10.079, 9.806], [0.289, 7.352, 5.065], [3.415, 0.221, 5.926], [9.828, 5.767, 10.764], [3.033, 8.701, 9.902], [9.588, 9.929, 7.929], [7.667, 4.803, 12.022], [5.25, 0.507, 10.474], [9.183, 9.879, 12.426], [7.849, 1.303, 7.679], [10.303, 8.498, 7.979], [2.657, 5.803, 8.239], [1.439, 5.99, 9.273], [7.112, 9.356, 7.297], [8.732, 4.411, 6.092], [4.313, 8.902, 7.476], [8.168, 8.371, 5.064], [1.033, 1.778, 9.219], [1.821, 9.971, 11.721], [10.424, 8.144, 9.589], [4.19, 2.051, 7.615], [7.878, 3.098, 5.599], [3.548, 6.319, 16.382], [9.38, 0.473, 17.962], [2.451, 2.433, 15.187], [9.556, 5.668, 18.027], [0.569, 3.913, 23.77], [7.476, 7.422, 17.201], [4.071, 3.913, 23.77], [0.57, 9.162, 23.771], [9.322, 1.504, 21.761], [7.887, 9.622, 16.279], [2.262, 10.217, 18.26], [7.57, 9.161, 23.77], [7.38, 9.778, 18.333], [4.17, 9.389, 18.725], [5.696, 6.719, 19.688], [4.072, 9.161, 23.771], [2.483, 6.665, 19.611], [5.821, 9.479, 21.951], [5.819, 1.506, 21.761], [9.322, 9.478, 21.95], [5.507, 9.939, 17.419], [5.188, 9.048, 14.604], [0.495, 4.321, 18.178], [2.32, 8.011, 23.342], [4.067, 6.721, 23.708], [0.625, 2.82, 19.742], [9.322, 2.762, 23.343], [7.004, 1.416, 17.882], [4.071, 5.346, 22.24], [7.573, 3.912, 23.771], [7.573, 6.72, 23.711], [4.072, 1.472, 23.718], [9.438, 6.764, 19.625], [2.32, 4.23, 21.952], [5.582, 6.163, 15.522], [2.154, 5.623, 17.771], [9.322, 4.226, 21.948], [5.821, 2.761, 23.344], [9.322, 8.01, 23.342], [7.534, 0.411, 20.088], [0.571, 6.72, 23.715], [4.072, 0.099, 22.245], [2.315, 6.757, 21.757], [4.093, 5.466, 20.128], [0.572, 1.471, 23.717], [3.816, 8.1, 20.21], [8.233, 2.07, 16.437], [0.28, 9.497, 18.298], [2.323, 1.509, 21.763], [6.102, 5.447, 18.054], [9.289, 1.865, 19.572], [2.321, 2.763, 23.346], [0.475, 0.269, 20.041], [8.999, 8.623, 18.983], [2.129, 1.384, 19.578], [5.822, 4.229, 21.953], [5.822, 6.754, 21.759], [6.125, 1.994, 19.662], [7.582, 6.054, 20.136], [0.66, 5.49, 20.071], [4.106, 0.593, 19.99], [7.572, 0.096, 22.244], [0.57, 5.348, 22.241], [0.883, 7.908, 19.298], [0.634, 4.232, 16.018], [7.571, 1.47, 23.713], [0.572, 0.099, 22.244], [9.467, 3.006, 17.836], [7.573, 5.346, 22.242], [9.324, 6.754, 21.759], [5.821, 8.011, 23.341], [2.322, 9.482, 21.954], [4.032, 7.41, 17.912], [8.508, 6.184, 15.475], [6.143, 8.622, 19.409], [3.989, 4.336, 16.078], [0.724, 4.001, 13.216], [0.326, 2.65, 11.615], [9.881, 1.98, 15.067], [10.406, 9.898, 10.943], [8.658, 8.038, 15.841], [10.306, 8.446, 16.435], [8.14, 8.308, 14.095], [2.201, 2.472, 17.811], [4.722, 1.539, 15.947], [7.435, 1.165, 14.867], [8.839, 1.085, 13.504], [5.951, 0.002, 15.53], [4.714, 2.83, 18.362], [7.312, 3.863, 16.137], [2.818, 10.15, 14.08], [2.978, 7.604, 15.032], [0.838, 3.058, 14.694], [7.668, 3.045, 19.997], [3.773, 2.718, 16.785], [6.951, 5.606, 16.484]]}, "run_times": ["melt and quench of 2 cells with the learned potential PET-MAD, 64 runs (168 atoms): 2,163 to 6,279 s each on 4 vCPUs (AMD EPYC, Intel Xeon).", "r²SCAN relaxation, 128 runs (168 atoms): 108 to 1,215 s each on 16 vCPUs (AMD EPYC, Intel Xeon).", "HSE06 single point, 4 runs (168 atoms): 489 to 774 s each on 16 vCPUs (AMD EPYC)."]}